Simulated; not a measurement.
{"formula": "Ca2Ir4GeAs3", "space_group": "P-4m2", "property": "plasma frequency and Fermi velocity", "method": {"name": "r²SCAN", "program": "The DFT code and BoltzTraP2 26.3.1", "known_error": "In our tests on 28 metals, its plasma frequencies missed the measured ones by 13% in the median and were mostly too high, most of all in the magnets Fe and FeSn, at 1.7 and 2.6 times the measured."}, "notes": ["BoltzTraP2 interpolated the bands from 288 irreducible k-points. The sums over the Fermi surface are at 300 K, without spin–orbit coupling. The plasma frequency is Drude's, unscreened. All electrons are taken to have one mean free path λ, which isn't calculated. Correlations that make electrons heavier are left out."], "values": {"plasma_frequency_eV": 3.68, "rms_fermi_velocity_1e5_m_per_s": 5.57, "resistivity_times_mean_free_path_1e-16_ohm_m2": 21.0, "lowest_plasma_frequency_eV": 2.03, "highest_plasma_frequency_eV": 4.27, "resistivity_times_mean_free_path_along_best_axis_1e-16_ohm_m2": 15.5, "resistivity_times_mean_free_path_along_worst_axis_1e-16_ohm_m2": 72.2}, "structure": {"cell": {"a": 4.192, "c": 10.175}, "sites": [["Ca", "2g", 0, 0.5, 0.2541], ["Ir", "1a", 0, 0, 0], ["Ir", "1b", 0.5, 0.5, 0], ["Ir", "2g", 0, 0.5, 0.6264], ["Ge", "1c", 0.5, 0.5, 0.5], ["As", "1d", 0, 0, 0.5], ["As", "2g", 0, 0.5, 0.8634]], "relaxed_in": "r²SCAN", "starting_structure": "a calculated one from the Alexandria database"}, "ground_state": {"method": "r²SCAN", "program": "dft", "energy_above_hull_meV_per_atom": 62, "magnetic_order": "none"}, "notes_on_the_results": {"notes": ["The plasma frequency is 4.27 eV in the ab plane and 2.03 along c, with a root mean square of 3.68. On their own k-mesh, these sums have 0.30 states per eV and atom at the Fermi level.", "The resistivity times λ is 15.5 × 10⁻¹⁶ Ω m² in the ab plane and 72.2 along c, with a harmonic mean of 21.0."]}, "run_times": {"this_property": ["r²SCAN single point with band energies (10 atoms, 256 k-points, bands at 50 k-points): 36 s on 4 vCPUs (AMD EPYC).", "r²SCAN single point with band energies, 4 runs (10 atoms, 256 k-points): from 15 s (bands at 126 k-points) to 28 s (bands at 320 k-points) on 16 vCPUs (AMD EPYC), summing to 91 s.", "BoltzTraP2, band interpolation and Boltzmann transport, 3 runs (10 atoms, 6 bands): from 3 s (50 irreducible k-points) to 5 s (288 irreducible k-points) on 4 vCPUs (AMD EPYC), summing to 12 s.", "Together these used 27 vCPU-minutes."]}}